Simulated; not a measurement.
{"property": "adsorption energy", "adsorbate": "GaMe3", "adsorbate_name": "trimethylgallium", "adsorbate_formula": "C3H9Ga", "surface": "a free sheet of graphene", "series": ["Adsorption of GaMe3 on layered materials, changing the material"], "definition": "The energy of the slab with one adsorbate, less those of the relaxed clean slab and the free adsorbate, so that a negative one means binding. It has no zero-point, thermal or spin–orbit term.", "method": "Plane-wave PAW DFT, with a dipole correction and Gaussian smearing of 0.2 eV, extrapolated to none. r²SCAN+rVV10 relaxed the slabs at a cutoff of 570 eV with a shifted 3×3 mesh. rev-vdW-DF2 and RPBE-D3 are self-consistent single points on those structures, at 510 eV. D3 is the dftd3 library's, with zero damping for RPBE. The free adsorbate is in a box, at Γ with 0.01 eV of smearing, relaxed from a conformer that the learned potential OrbMol chose. The DFT code's cutoffs are the middle of a smooth edge, and its single points have its search for lower electronic states. The slab's runs have no spin.", "slab": "The sheet has the bulk crystal's lattice, and one atom is held so that it can't drift. Its cell has 50 C, and one adsorbate on one side, which is 0.77 per nm².", "search": "The learned potential PET-MAD with D3 and another learned potential proposed poses from 240 starts and 48 further moves. DFT took a few steps in 7 trials, and went on to relax 3. The search was for the whole molecule, and didn't look for its reactions, whose products may lie much lower. Starts were put in contact, so a barrier may lie between the gas and a structure here.", "known_errors": "Against 9 measured energies of hydrocarbons, N₂ and CO on graphite or graphene, r²SCAN+rVV10 passed our check. It missed them by 0.01 eV on average (3% of their mean), and changes between like cases by 0.02 eV (7%). The other methods' errors in the energies were 6% in rev-vdW-DF2 and 6% in RPBE-D3. None of those adsorbates had Ga, so this case counts as unchecked. In 76 adsorptions of molecules on silicon and, less often, its oxide and nitride, mostly weak ones, the mean differences from our values corrected to CCSD(T) were 8% (0.05 eV) for r²SCAN+rVV10, 10% for rev-vdW-DF2, 12% for ωB97M-V, 15% for RPBE-D3 and 17% for HSE06-D3. In 70 random cases, two searches that were at least as thorough as this one differed by over 0.05 eV in five (by up to 1.2 eV, or about 50%), and in a sixth only one of them found a minimum with the molecule whole. So a lower structure is missed in a few per cent or more. In 25 cases, 1.3 to 2 times the area moved the energy by 0.02 eV on average (1%), and 0.19 at most. In 27 cases on nine crystalline faces, a slab half as thick again moved it by 0.01 eV on average (1%) and 0.08 at most, but on rutile TiO₂(110) the thickness moved it by up to 0.3 eV (12%).", "adsorption_energy_eV": {"r²SCAN+rVV10": -0.5, "rev-vdW-DF2": -0.47, "RPBE-D3": -0.48}, "agreement": "The 3 functionals agree on the sign. They span 0.03 eV, or 6% of r²SCAN+rVV10's value.", "log10_of_the_desorption_rate_per_s": {"about": "Only an estimate, which takes the binding energy for the barrier. Its prefactor of 1e16 per second is assumed, and could be off by two or three powers of ten. Each 0.1 eV of error in the energy is about another, and r²SCAN+rVV10 mostly binds too strongly, so the true rate is probably higher, and may lie outside the range. A reaction may come first.", "150 °C": {"r²SCAN+rVV10": 10, "range_over_the_functionals": [10, 10]}, "300 °C": {"r²SCAN+rVV10": 12, "range_over_the_functionals": [12, 12]}}, "in_r²SCAN+rVV10": {"geometry": {"about": "A bond here is a distance within 0.4 Å of the sum of two covalent radii, or 0.3 Å with H.", "binding": "No atom of it is within bonding distance of the surface, and it has no ordinary hydrogen bond.", "pair_that_comes_nearest_to_a_bond_ang": {"adsorbate Ga to surface C": 3.21}, "height_of_its_lowest_Ga_over_the_outermost_C_ang": 3.2, "largest_move_in_the_slab_but_for_H_ang": {"C": 0.04}, "shortest_distance_to_its_periodic_images_ang": 7.88}, "parts_of_the_energy_eV": {"straining_the_slab": 0.0, "straining_the_adsorbate": 0.01, "joining_the_two_in_those_shapes": -0.51}, "rVV10's_term_within_the_whole_eV": -0.3, "bader_charges_e": {"net_on_the_adsorbate's_atoms": -0.01}, "dipole_of_the_free_adsorbate_debye": 0.0, "work_function_clean_and_covered_eV": [4.27, 4.35], "structure": {"about": "In Å, from the slab's nearest atom, with z along the outward normal.", "cell_ang": [[12.274, 0.0, 0.0], [-6.137, 10.629, 0.0], [0.0, 0.0, 21.0]], "adsorbate": ["Ga 0.13 2.73 3.21", "C -0.76 4.48 3.33", "H -1.75 4.48 2.88", "H -0.17 5.28 2.89", "H -0.89 4.72 4.39", "C -0.94 1.09 3.33", "H -1.93 1.21 2.90", "H -1.07 0.85 4.39", "H -0.45 0.24 2.86", "C 2.09 2.62 3.32", "H 2.58 3.50 2.89", "H 2.37 2.58 4.38", "H 2.48 1.72 2.84"], "nearest_atoms_of_the_slab": ["C 0.00 0.00 0.00", "C -2.45 4.25 0.01", "C -1.23 4.96 0.00", "C 2.46 2.84 0.00", "C 2.46 4.25 0.00", "C -1.23 0.71 0.00", "C 0.00 4.25 0.00", "C 3.68 2.13 0.01", "C -1.23 2.12 0.00", "C 1.23 2.13 0.00", "C -2.46 0.00 0.01", "C 0.00 2.84 0.01", "C 1.23 4.96 0.01", "C 3.68 0.71 0.01", "C -1.23 6.38 0.01", "C 1.23 0.71 0.00", "C 2.46 0.00 0.01", "C 0.00 -1.42 0.01", "C -2.46 2.84 0.01", "C 1.23 6.38 0.02", "C 0.00 7.09 0.02", "C -3.68 0.71 0.02", "C 3.68 4.96 0.01", "C -3.68 4.96 0.02", "C -3.68 2.13 0.02", "C 4.91 2.84 0.01", "C 4.91 4.25 0.02", "C -1.23 -2.13 0.02"]}}, "orbital_levels_from_the_vacuum_eV": {"about": "An empty level within 1.2 eV of the vacuum is left out.", "r²SCAN+rVV10": {"free_adsorbate": {"highest_filled": -6.41}}}, "runs_below": "They are those on the slab with its adsorbate, and any that ran out of memory. The references' had like inputs, and are left out with their warnings. The first steps were stopped after six on purpose, which the DFT code can call a failure.", "run_times": ["relaxations with a learned potential, and not DFT (63 atoms): 22 s on one shared H100.", "search for poses with the learned potential PET-MAD-S 1.6.0 and D3 (63 atoms): 1,326 s on 16 vCPUs (AMD EPYC).", "r²SCAN+rVV10 first steps from several poses in the DFT code, 2 runs (63 atoms): 588 to 601 s each on 8 vCPUs (AMD EPYC).", "r²SCAN+rVV10 relaxation, 3 runs (63 atoms): 51 to 812 s each on 8 vCPUs (AMD EPYC, Intel Xeon).", "r²SCAN+rVV10 single point (63 atoms): 131 s on 8 vCPUs (AMD EPYC).", "rev-vdW-DF2 and RPBE single points (63 atoms): 65 s on 8 vCPUs (AMD EPYC)."]}